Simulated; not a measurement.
{"formula": "Cs2K3OsO6", "space_group": "C2/m", "property": "a calculation that gave no result", "of": {"calculation": "magnetocrystalline anisotropy", "settings": {"functional": "r2SCAN", "self-consistent": false}}, "method": {"name": "magnetocrystalline anisotropy, for the crystal as relaxed in r²SCAN", "program": "dft"}, "notes": ["The remaining notes are on the crystal's structure and ground state.", "The magnetic orders were compared without spin–orbit coupling, which is strong on Os, and can change which is lowest.", "r²SCAN can choose the wrong magnetic order, or give one to a crystal that really has none."], "caution": "The crystal's structure or ground state is in some doubt; see the notes after the results.", "structure": {"cell": {"a": 6.791, "b": 12.009, "c": 6.145, "beta": 111.74}, "sites": [["Cs", "4g", 0, 0.1695, 0], ["K", "2c", 0, 0, 0.5], ["K", "4h", 0, 0.3512, 0.5], ["Os", "2b", 0, 0.5, 0], ["O", "4i", 0.3326, 0, 0.1814], ["O", "8j", 0.1787, 0.3868, 0.2005]], "relaxed_in": "r²SCAN", "starting_structure": "a calculated one from the Alexandria database"}, "ground_state": {"method": "r²SCAN", "program": "dft", "energy_above_hull_meV_per_atom": 29, "magnetic_order": "antiferromagnetic"}, "notes_on_the_results": {"notes": ["The anisotropy is not settled, since second variation couldn't be solved, and self-consistent runs alone aren't made for an order of so low a symmetry. The finest k-mesh has 45 points, with a smearing of 0.05 eV.", "The remaining notes are on the crystal's structure and ground state.", "Without a U, the gap in r²SCAN of a compound with moments on an open d shell can be several times too narrow."]}, "run_times": {"this_calculation": ["r²SCAN single point with force-theorem magnetic anisotropy, stopped by an error (24 atoms, 45 k-points, spin-polarised): 67 s on 16 vCPUs (Intel Xeon).", "r²SCAN single point (24 atoms, 45 k-points, spin-polarised): 31 s on 16 vCPUs (Intel Xeon).", "pymatgen, Ewald sums of magnetic dipoles: 2 s on 4 vCPUs (Intel Xeon).", "Together these used 26 vCPU-minutes."]}}